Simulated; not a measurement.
{"formula": "Sc4RuCu2Zn", "space_group": "R-3m", "property": "orbital make-up of the electronic states", "method": {"name": "r²SCAN, with Löwdin's projections of the states", "program": "our DFT code", "known_error": "In our tests on 61 crystals, our DFT code and VASP agreed within 0.05 eV on a centre and 1 point on a share nine times in ten, but another choice of orbitals often changes a share by 10 to 60% of itself, and typically moves a centre by 0.1 eV, or by 0.3 for an early metal's d and 0.7 for a metal's p."}, "notes": ["Our DFT code projects the states on free atoms' orbitals, made orthogonal by Löwdin's method, and our own script averages over energy, so counts and shares are approximate.", "A shell's centre is the mean energy of the middle 80% of its filled states, over all its element's atoms, and its marks are the means around their 10% and 90% points. Its count includes its share of the bonds, so a formally empty shell has one too.", "In our tests against measurement (in arXiv:1505.05245 and arXiv:2007.11150), r²SCAN put the d states of Zn and Cd 1.6 to 3.2 eV too high.", "Energies are from the Fermi level, and states are counted down to −12 eV, or −17 for Sc 3d and Zn 3d. A shell may have gaps between its marks, so its centre is a mean and needn't be a level. Weight in a distant band can pull a mark far out, and the centre too.", "Densities of states are of both spins, and are converged to about 5%, except beside narrow peaks and in dips. Those at the Fermi level are averaged over about 0.1 eV, so beside a steep edge they take in its tail.", "The rest of the states lies in shells that aren't named, such as most elements' outer s, or in no orbital, as between the atoms. Most metals' empty p shells aren't projected on, so their neighbours' counts and shares take in part of that weight.", "The d shell of Sc is wide enough to take in part of the neighbours' states, so its weight in the filled states and at the Fermi level can be too high."], "structure": {"cell": {"a": 4.594, "c": 22.535}, "sites": [["Sc", "6c", 0, 0, 0.1209], ["Sc", "6c", 0, 0, 0.3717], ["Ru", "3a", 0, 0, 0], ["Cu", "6c", 0, 0, 0.2491], ["Zn", "3b", 0, 0, 0.5]], "relaxed_in": "r²SCAN", "starting_structure": "a calculated one from the Alexandria database"}, "values": {"filled_shells": {"Sc 3d": {"electrons_per_atom": 1.9, "centre_eV": -1.9, "lower_mark_eV": -4.0, "upper_mark_eV": -0.3}, "Ru 4d": {"electrons_per_atom": 7.6, "centre_eV": -2.09, "lower_mark_eV": -3.5, "upper_mark_eV": -1.3}, "Cu 3d": {"electrons_per_atom": 9.7, "centre_eV": -3.32, "lower_mark_eV": -3.6, "upper_mark_eV": -2.6}, "Zn 3d": {"electrons_per_atom": 9.9, "centre_eV": -7.31, "lower_mark_eV": -7.4, "upper_mark_eV": -7.3}}, "states_at_the_fermi_level_per_eV_per_atom": 0.63, "mean_states_per_eV_per_atom_in_ranges_from_the_fermi_level": {"−1.5 to 0 eV": 0.57, "−0.3 to 0 eV": 0.57, "0 to 0.3 eV": 0.66, "0 to 1.5 eV": 0.62}, "shares_at_the_fermi_level_percent": {"Sc 3d": 58, "Cu 3d": 6, "Ru 4d": 6, "the rest": 29}, "states_at_the_fermi_level_per_eV_per_atom_of_its_element": {"Sc 3d": 0.74, "Ru 4d": 0.29, "Cu 3d": 0.15, "Zn 3d": 0.013}}, "ground_state": {"method": "r²SCAN", "program": "our DFT code", "energy_above_hull_meV_per_atom": 6, "magnetic_order": "none"}, "notes_on_the_results": {"notes": ["Within 1.5 eV of the Fermi level the density of states, per eV and atom and averaged over about 0.1 eV, is highest (0.92) at the upper end of that range. Within 1.5 eV of the Fermi level it is lowest (0.28) at +1.15 eV."]}, "run_times": {"this_property": ["Our DFT code, r²SCAN single point with density of states (8 atoms, 9×9×9 k-mesh, 17×17×17 k-mesh for the density of states): 27 s on 16 vCPUs (AMD EPYC)."]}}